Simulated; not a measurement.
{"formula": "Sc3IrO7", "space_group": "C222_1", "property": "lattice thermal conductivity", "of": {"temperature_K": 300}, "method": {"name": "harmonic phonons by finite displacements in r²SCAN", "program": "Our DFT code for the forces and phonopy 4.13 for the interpolation, with our own scripts for the force constants and sums", "known_error": "In our tests of r²SCAN, 11 of 136 crystals with a measured structure had an imaginary mode, and in 7 crystals whose lowest mode was at 20i to 73i cm⁻¹, VASP's lay within 9 cm⁻¹ of it."}, "notes": ["Wavevectors q are in the reciprocal axes of the conventional cell. After ≡ comes the shortest equivalent one.", "The values leave out spin–orbit coupling.", "The remaining notes are on the crystal's structure and ground state.", "The magnetic orders were compared without spin–orbit coupling, which is strong on Ir, and can change which is lowest.", "r²SCAN can choose the wrong magnetic order, or give one to a crystal that really has none."], "caution": "Some of these results are doubtful; see the notes after them.", "values": {"conductivity_W_per_m_K": null}, "structure": {"cell": {"a": 7.155, "b": 9.945, "c": 6.954}, "sites": [["Sc", "4a", 0.034, 0, 0], ["Sc", "8c", 0.2325, 0.2648, 0.7546], ["Ir", "4a", 0.5014, 0, 0], ["O", "4b", 0, 0.1316, 0.25], ["O", "4b", 0, 0.5849, 0.25], ["O", "4b", 0, 0.8605, 0.25], ["O", "8c", 0.1943, 0.3695, 0.0352], ["O", "8c", 0.2104, 0.3756, 0.4725]], "relaxed_in": "r²SCAN", "starting_structure": "a calculated one from the Alexandria database"}, "ground_state": {"method": "r²SCAN", "program": "our DFT code", "energy_above_hull_meV_per_atom": 62, "magnetic_order": "antiferromagnetic"}, "notes_on_the_results": {"notes": ["No conductivity was calculated, since the Boltzmann equation needs every phonon to be real.", "There are imaginary modes at 2 of the 6 wavevectors that were calculated. The lowest calculated mode is 204i cm⁻¹ at the zone-boundary point q = (1, 0, 0) ≡ (0, 1, 0). It has 82% of its kinetic energy on O and 18% on Sc. O moves furthest. So the crystal would distort at 0 K, unless zero-point motion prevents it. Heat can make such a structure stable, which harmonic phonons can't show.", "The remaining notes are on the crystal's structure and ground state.", "The ground state's band edges weren't searched for again with spin–orbit coupling, so its gap with that may be too wide.", "Without a U, the gap in r²SCAN of a compound with moments on an open d shell can be several times too narrow.", "By the formula's charges, its Ir has four 5d electrons, and in an octahedron spin–orbit coupling usually leaves such an ion with no moment (J = 0). So the real crystal may well have no moments on Ir, and no order of them. In our tests K₂OsBr₆ and Ba₂YIrO₆ kept their moments even with the coupling, though both are really non-magnetic (Warzanowski et al., doi:10.1103/PhysRevB.108.125120, 2023; and Hammerath et al., arXiv:1707.06027, 2017)."]}, "run_times": {"this_property": ["Our DFT code, r²SCAN single point, 158 runs (spin-polarised): from 60 s (44 atoms, 144 k-points) to 5.1 min (88 atoms, 72 k-points) on 16 vCPUs, summing to 7.2 h.", "Our DFT code, PBEsol+U single point, 2 runs (44 atoms, 24 k-points, spin-polarised): 30 to 39 s each on 4 vCPUs (AMD EPYC).", "Our DFT code, PBEsol+U single point, 2 runs (44 atoms, spin-polarised): 30 s (90 k-points) and 38 s (128 k-points) on 16 vCPUs (AMD EPYC).", "Our DFT code, PBEsol+U search for the lowest filling of the orbitals (44 atoms, 8 k-points, spin-polarised, light settings): 71 s on 16 vCPUs (AMD EPYC).", "Our DFT code, PBEsol+U relaxation (44 atoms, 36 k-points, spin-polarised, 6 steps): 29 s on 16 vCPUs (AMD EPYC).", "Our DFT code, PBEsol+U single point with band energies, 2 runs (44 atoms, 90 k-points, spin-polarised): 45 s (bands at 21 k-points) and 75 s (bands at 73 k-points) on 16 vCPUs (AMD EPYC).", "Our DFT code, PBEsol+U DFPT permittivity and Born charges with their ground state (44 atoms, 90 k-points, further k-points of its own for the field's response, spin-polarised): 4.1 min on 16 vCPUs (AMD EPYC).", "phonopy, phonon spectrum and thermal properties from given force constants (22 atoms): 5 s on 4 vCPUs (AMD EPYC).", "phonopy, phonon density of states from given force constants (22 atoms): 3 s on 4 vCPUs (AMD EPYC).", "Together these used 118 vCPU-hours."]}}